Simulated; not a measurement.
{"formula": "ErCoGa5", "space_group": "P4/mmm", "property": "electric field gradients and quadrupole couplings", "method": {"name": "r²SCAN", "program": "our DFT code", "known_error": "In our tests on 74 crystals, 83 quadrupole couplings of various elements lay typically 10% from the measured ones, and within 25% four times in five, though small ones can be far off."}, "notes": ["The gradients are for atoms at rest. Vzz is the tensor's principal value of largest size. A coupling is the size of eQVzz/h, for the isotope's tabulated quadrupole moment Q (Stone, IAEA, INDC(NDS)-0833, 2021). A site's number counts its element's sites in the structure's order.", "In our tests on five metals of lanthanides with 4f in the core, each relaxed in both codes, our DFT code's and VASP's gradients at atoms other than the lanthanide and Pt differed by up to a quarter, and small ones and their asymmetries by more.", "Any hyperfine field from the 4f moments of Er is left out.", "The remaining notes are on the crystal's structure and ground state.", "Er is calculated as trivalent, with its 4f electrons held in the core, so their moment and levels are left out. Its PAW file is pslibrary's, regenerated with an added f projector that was set by agreement with VASP."], "caution": "Some of these results are doubtful; see the notes after them.", "values": {"sites": {"Er": {"Vzz_1e21_V_per_m2": null}, "Co": {"Vzz_1e21_V_per_m2": null}, "Ga1": {"Vzz_1e21_V_per_m2": 5.6, "asymmetry": 0.0, "Vzz_axis": "along c", "isotope": "69Ga", "quadrupole_coupling_size_MHz": 23.1, "highest_NQR_line_MHz": 11.6}, "Ga2": {"Vzz_1e21_V_per_m2": 13.0, "asymmetry": 0.48, "Vzz_axis": "at right angles to c", "isotope": "69Ga", "quadrupole_coupling_size_MHz": 53.6, "highest_NQR_line_MHz": 27.8}}}, "structure": {"cell": {"a": 4.164, "c": 6.718}, "sites": [["Er", "1a", 0, 0, 0], ["Co", "1b", 0, 0, 0.5], ["Ga", "1c", 0.5, 0.5, 0], ["Ga", "4i", 0, 0.5, 0.3104]], "relaxed_in": "r²SCAN", "starting_structure": "a calculated one from the Materials Project"}, "ground_state": {"method": "r²SCAN", "program": "our DFT code", "energy_above_hull_meV_per_atom": 0, "magnetic_order_without_4f_moments": "none"}, "notes_on_the_results": {"notes": ["In 10²¹ V/m², Vzz comes out as −1.6 (asymmetry 0.00) at Er. That isn't given as a value, since the 4f electrons are frozen as a round shell, which leaves out their own gradient.", "In 10²¹ V/m², Vzz comes out as −0.34 (asymmetry 0.00) at Co. That isn't given as a value, since it changes much with the k-points.", "By Löwdin's projections, Ga1's p orbital along the axis of Vzz holds 0.62 electrons, and the two across it 0.73 each on average; Ga2's p orbital along the axis of Vzz holds 0.53 electrons, and the two across it 0.78 each on average. These counts move charge from anions to cations, so they compare only between sites with like neighbours, and to about 0.03 electron. In our tests such counts followed large changes of a gradient, but not always those of about 10%."]}, "run_times": {"this_property": ["Our DFT code, r²SCAN single point with electric field gradients (7 atoms, 3,388 k-points): 23 s on 16 vCPUs (AMD EPYC).", "Our DFT code, r²SCAN single point with electric field gradients (7 atoms, 1,536 k-points): 36 s on 4 vCPUs (AMD EPYC).", "Our DFT code, r²SCAN single point (7 atoms, 720 k-points): 22 s on 4 vCPUs (AMD EPYC).", "Together these used 10 vCPU-minutes."]}}